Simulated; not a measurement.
{"formula": "CsRb2I3", "space_group": "P-3m1", "property": "spin–orbit splittings at the band edges", "method": {"name": "r²SCAN with spin–orbit coupling", "program": "dft", "known_error": "In our tests on 11 semiconductors with no atom heavier than tellurium, r²SCAN's split-off energies were typically 5% under the measured ones (in Carrier and Wei, arXiv:cond-mat/0403409), while its gaps are usually too narrow, and its spin splittings have had only one test against measurement (Sakano et al., arXiv:1205.3005)."}, "notes": ["The bands, and so the gap, were made self-consistent with spin–orbit coupling, with no atom moved.", "The crystal has an inversion, which with time reversal keeps every level twofold, so no band's spins are split.", "The remaining notes are on the crystal's structure and ground state.", "The gap of a halide in r²SCAN+rVV10 is typically 25 to 35% too narrow, by our tests.", "With spin–orbit coupling a gap in r²SCAN+rVV10 is usually too narrow, so it needn't be nearer the real one than the gap without."], "caution": "Some of these results are doubtful; see the notes after them.", "values": {"r²SCAN_gap_without_the_coupling_eV": 4.53, "r²SCAN_gap_with_the_coupling_eV": 4.22, "valence_top_at": "Γ", "conduction_bottom_at": "Γ", "valence_spin_splitting_meV": 0, "valence_spin_splitting_coefficient_α_eV_Å": 0, "conduction_spin_splitting_meV": 0, "conduction_spin_splitting_coefficient_α_eV_Å": 0}, "structure": {"cell": {"a": 5.24, "c": 12.91}, "sites": [["Cs", "1a", 0, 0, 0], ["Rb", "2d", "1/3", "2/3", 0.3399], ["I", "1b", 0, 0, 0.5], ["I", "2d", "1/3", "2/3", 0.82]], "relaxed_in": "r²SCAN+rVV10", "starting_structure": "a calculated one from the Open Quantum Materials Database"}, "ground_state": {"method": "r²SCAN+rVV10", "program": "dft", "energy_above_hull_meV_per_atom": 15, "magnetic_order": "none"}, "notes_on_the_results": {"notes": ["Without the coupling, the valence edge at Γ has three levels within 8.0 meV. With it, the second pair of levels there lies 6.1 meV lower than the first, and the third 295 meV lower. The closest fit to one threefold level has a split-off energy of 292 meV. That doesn't count as a value, since without the coupling another level lies only 263 meV beyond them, and may be among those pairs.", "Without the coupling, the conduction edge isn't a threefold level that lies clear of the other bands, so it gets no split-off energy."]}, "run_times": {"this_property": ["r²SCAN single point, 2 runs (6 atoms): 6 s (144 k-points) and 9 s (36 k-points) on 4 vCPUs.", "r²SCAN single point with band energies, 2 runs (6 atoms, 36 k-points): 4 s (bands at 3 k-points) and 24 s (bands at 51 k-points) on 4 vCPUs.", "r²SCAN+SOC single point with band energies (6 atoms, 36 k-points, with a search for the band edges over many further k-points): 11 s on 16 vCPUs (Intel Xeon).", "Together these used 5.8 vCPU-minutes."]}}